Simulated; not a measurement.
{"formula": "TlCuSe2", "space_group": "I-42d", "property": "relaxed structure and ground state", "method": {"name": "r²SCAN", "program": "ABINIT 10.8.3", "in_general": "The crystal is relaxed with density functional theory in ABINIT, a plane-wave PAW code, using r²SCAN, a meta-GGA functional, with spin. DFT starts from a learned potential's guess (PET-MAD or PET-OMat) where that lies near the starting structure, and from the starting structure too where the guess goes far. A few collinear magnetic orders are tried wherever a moment survives, and the relaxation keeps the starting symmetry unless such an order lowers it. All this is at 0 K, for perfectly ordered crystals, without zero-point energy, spin–orbit coupling, a Hubbard U or long-range dispersion forces. ABINIT's PAW files are the JTH set, which was made with PBE."}, "structure": {"cell": {"a": 5.898, "c": 11.857}, "sites": [["Tl", "4a", 0, 0, 0], ["Cu", "4b", 0, 0, 0.5], ["Se", "8d", 0.2966, 0.25, 0.125]], "relaxed_in": "r²SCAN", "starting_structure": "a measured one from the Crystallography Open Database", "before_relaxation": {"space_group": "I-42d", "cell": {"a": 5.844, "c": 11.623}, "sites": [["Tl", "4a", 0, 0, 0], ["Cu", "4b", 0, 0, 0.5], ["Se", "8d", 0.27, 0.25, 0.125]]}}, "values": {"volume_Å3_per_atom": 25.78, "density_g_per_cm3": 6.86, "formation_energy_eV_per_atom": -0.298, "band_gap_eV": 0.0, "magnetic_order": "none"}, "measured": ["Measured at an unlisted temperature: a = 5.844 Å and c = 11.623 Å (Hahn et al., Zeitschrift für anorganische und allgemeine Chemie 271, 153, 1953; COD 1542209). The relaxed volume is 3.9% larger. In the measured cell, the relaxed fractional coordinates put every atom within 0.16 Å of its measured place."], "notes_on_the_results": {"notes": ["Relaxed TlCuSe₂: space group I-42d, 8 atoms in the primitive cell, 25.78 Å³ per atom, 6.86 g/cm³", "Neighbours: Tl has 4 Se at 2.73 Å [TlSe₄ tetrahedron, angles 107 to 114°]. Cu has 4 Se at 2.41 Å [CuSe₄ tetrahedron, angles 104 to 112°]. Se has 2 Cu at 2.41 Å (120° apart) and 2 Tl at 2.73 Å.", "DFT ends in this structure both from the starting structure and from a learned potential's guess.", "Formation energy: −0.298 eV per atom, from hcp Tl (space group P6_3/mmc), fcc Cu (space group Fm-3m) and trigonal Se (space group P3_121).", "Magnetism: no moments. No lower state came from starting with parallel spins.", "Band gap (r²SCAN): none, or under 0.05 eV, as the valence and conduction bands touch or nearly do. The density of states at the Fermi level, averaged over about 0.1 eV, is 0.03 per eV per atom."]}, "run_times": {"this_calculation": ["ABINIT, r²SCAN single point, 5 runs (8 atoms): from 2.0 min (147 k-points, light settings) to 7.8 min (147 k-points, spin-polarised, light settings) on 16 vCPUs (AMD EPYC), summing to 20 min.", "The learned potential PET-OMat, finite-difference Hessian to precondition DFT's relaxation, 2 runs (8 atoms): 7 to 8 s each on 4 vCPUs (Intel Xeon).", "ABINIT, r²SCAN relaxation, 2 runs (8 atoms): 9.1 min (36 k-points, 5 steps) and 10 min (5×5×5 k-mesh, 3 steps) on 16 vCPUs (AMD EPYC).", "ABINIT, r²SCAN single point with band energies (8 atoms, 245 k-points, bands at 262 k-points): 9.0 min on 16 vCPUs (AMD EPYC).", "Together these used 13 vCPU-hours."]}}